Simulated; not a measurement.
{"material": "Fm-3m ThP(100) on Fm-3m Fe₃Al(100)", "family": "joints between two conductors", "design": {"substrate": "Fe3Al", "film": "ThP", "fit": 1}, "method": "One abrupt interface between two stoichiometric slabs in vacuum, at 0 K, with the film strained to the substrate. Indices are on the axes of each space group's standard setting. Each crystal was relaxed beforehand in r²SCAN+rVV10 in VASP. The learned potential PET-MAD ranked its faces and endings, and with D3 chose the arrangement, and but for magnetic metals and some other magnets set the film's thinning and inner displacements and each slab's far face, which DFT holds as they are. r²SCAN+rVV10 in our DFT code (PAW, 480 eV, dipole correction) relaxed up to 6 Å on each side of the interface, and the same atoms of each slab alone, for up to three pairs of endings. The values are those of the pair with the highest work of separation less the cost of its two cuts, which is the potential's less what the bare slabs gain in DFT.", "check_against_measurements": {"summary": "The works were compared with published values for 30 pairs. The 6 pairs of solid elements, whose values rest on estimated surface energies, were 0.27 J/m² off (root mean square), but the 24 of a metal on a carbide, nitride or boride, mostly measured as liquid drops and then raised by 28% (the median by which the solid metals' calculated surface energies exceed their liquids' measured surface tensions), were 1.3 J/m² too high on average, and their differences hardly beat predicting none (1.15 against 1.26 J/m²). The work functions of 41 faces, nearly all of elements, were 0.31 eV off, and 0.11 eV too low on average. Works between other compounds, and the distance, are unchecked. About a fifth of the library was added after this comparison: most of its magnets, ordered alloys and semimetals, every crystal of over 24 atoms, and those with Pr, Nd or a noble gas.", "properties": {"work of separation": {"bar": "missed, with an error in a change of 1.18 J/m², against a bar of 0.45 and 1.44 for predicting no change", "least_change_taken_as_resolved": "1.45 J/m²"}, "contact potential": {"bar": "missed, with an error in a change of 0.41 eV, against a bar of 0.30 and 0.82 for predicting no change", "least_change_taken_as_resolved": "0.45 eV"}}}, "warnings": ["r²SCAN often makes a magnetic metal's moments too large, as it may Fe₃Al's.", "Nothing tests how far the two crystals would react in time, or whether this interface could be grown. Other faces, endings or oxygen contents can give very different values."], "substrate": {"formula": "Fe3Al", "space_group": "Fm-3m", "lattice_lengths_A": [5.755, 5.755, 5.755], "face": "(100)", "cells_in_the_ending": 1, "outer_planes_before_relaxing": "Fe₂, FeAl at 1.4 Å, Fe₂ at 2.9 Å", "on_the_relaxed_bare_face": "each element's outermost atom lies at a depth of 0.0 Å for Fe and 1.5 Å for Al", "bare_work_function_eV": 4.05}, "film": {"formula": "ThP", "space_group": "Fm-3m", "lattice_lengths_A": [5.854, 5.854, 5.854], "face": "(100)", "cells_in_the_ending": 1, "outer_planes_before_relaxing": "ThP, ThP at 2.9 Å", "on_the_relaxed_bare_face": "each element's outermost atom lies at a depth of 0.0 Å for P and 0.2 Å for Th", "note": "The lattice lengths are the unstrained crystal's, and the bare levels the strained film's.", "bare_work_function_eV": 2.96}, "fit": "1 cell of ThP(100) on 1 of Fe₃Al(100), with [01-1] along [011], in 16.6 Å² and 24 atoms; the film is strained by −1.7% and −1.7% in the plane and +0.5% along its normal", "values": {"work_of_separation_J_per_m2": 2.7, "shortest_distance_across_A": 2.39, "contact_potential_eV": -1.1}, "standard_errors": {}, "definitions": {"work_of_separation_J_per_m2": "The energy to part the interface into two relaxed slabs, with the film still strained.", "shortest_distance_across_A": "The shortest distance between an atom of the substrate and one of the film.", "contact_potential_eV": "The film's work function less the substrate's, on the bare faces that join."}, "search": ["the learned potential PET-MAD, with D3's dispersion, relaxed 32 placings of 2 pairs of endings, and has a work of separation of 4.93 J/m² for this one", "Fe₃Al ends, before relaxing and in one cell of its face, in Fe₂, FeAl at 1.4 Å, Fe₂ at 2.9 Å", "ThP ends, before relaxing and in one cell of its face, in ThP, ThP at 2.9 Å", "the potential has no spin, and was given Cr in place of Fe", "in the search, magnetic Fe₃Al kept its bulk's structure throughout"], "other_endings": [], "bonding": "shortest distance across 2.39 Å (P–Fe, the film's atom first); contacts within 1.17 times their covalent radii and 0.7 Å of both atoms' shortest: P–Fe 30.2 per nm² at 2.39–2.70 Å, Th–Fe 24.2 per nm² at 2.93 Å, Th–Al 6.0 per nm² at 3.55 Å", "magnetism": ["bulk Fe₃Al is ferromagnetic, with 2.6 µB on Fe and 7.3 µB for each formula unit, which came lowest from 10 collinear starts in VASP's r²SCAN before it was relaxed, by 131 meV for each magnetic atom; longer and non-collinear orders weren't tried, and the real crystal's may differ", "in our DFT code's spheres, which differ from VASP's, its magnetic atoms nearest the interface have 2.2 µB on Fe, against 3.1 µB on Fe at the bare face; inside the slab they have 2.6 µB on Fe", "with spins started as in the bulk, the joined cell has 28.5 µB, and its parts 31.3"], "moments_of_the_structures_atoms_bohr_magnetons": [3.02, -0.09, 2.55, 2.55, 2.6, -0.11, 2.62, 2.62, 2.64, -0.11, 2.61, 2.61, 2.63, -0.12, 2.16, 2.16, -0.01, 0.0, -0.0, -0.0, 0.0, -0.01, -0.2, -0.0], "structure": {"cell_A": [[4.069, 0.0, 0.0], [0.0, 4.069, 0.0], [0.0, 0.0, 34.56]], "symbols": "Fe Al Fe Fe Fe Al Fe Fe Fe Al Fe Fe Fe Al Fe Fe Th P Th P Th P Th P", "substrate_atoms": 16, "positions_from_the_learned_potential_A": [[0.0, 0.0, 6.8], [2.03, 2.03, 6.8], [2.03, -0.0, 8.24], [-0.0, 2.03, 8.24], [2.03, 2.03, 9.67], [0.0, -0.0, 9.67], [-0.0, 2.03, 11.11], [2.03, -0.0, 11.11], [0.0, 0.0, 12.55], [2.03, 2.03, 12.55], [2.03, -0.0, 13.99], [0.0, 2.03, 13.99], [2.03, 2.03, 15.43], [0.0, 0.0, 15.43], [-0.0, 2.03, 16.87], [2.03, -0.0, 16.87], [2.03, 2.03, 27.56], [4.07, 0.0, 27.76], [4.06, 0.0, 24.75], [2.03, 2.04, 24.76], [2.03, 2.04, 21.83], [4.07, 0.0, 21.88], [4.07, 4.07, 19.01], [2.04, 2.04, 18.09]], "relaxed_positions_A": [[0.0, 0.0, 6.8], [2.03, 2.03, 6.8], [2.03, 0.0, 8.24], [0.0, 2.03, 8.24], [2.03, 2.03, 9.67], [0.0, 0.0, 9.67], [0.0, 2.03, 11.11], [2.03, 0.0, 11.11], [-0.0, 0.0, 12.56], [2.03, 2.04, 12.56], [2.03, 0.0, 14.01], [-0.0, 2.04, 14.01], [2.03, 2.04, 15.44], [-0.0, 0.0, 15.45], [-0.0, 2.04, 16.89], [2.03, 0.0, 16.89], [2.03, 2.04, 27.58], [4.07, 0.0, 27.79], [4.06, 0.01, 24.78], [2.03, 2.04, 24.79], [2.03, 2.04, 21.94], [4.06, 0.01, 21.88], [4.07, 4.07, 19.0], [2.03, 2.04, 18.14]], "largest_force_eV_per_A": 0.062}, "run_times": ["structure search with the learned potential PET-MAD and D3 (24 atoms): 71 s on 16 vCPUs (AMD EPYC).", "r²SCAN+rVV10 relaxation of a slab in our DFT code, 3 runs (8 to 24 atoms): 21 to 109 s each on 16 vCPUs (AMD EPYC).", "r²SCAN+rVV10 single point of a slab in our DFT code, 3 runs (8 to 24 atoms): 6 to 60 s each on 16 vCPUs (AMD EPYC)."]}